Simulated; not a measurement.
{"formula": "BaAgAs", "space_group": "P-6m2", "property": "band gap", "method": {"name": "HSE06, without phonons or spin–orbit coupling, but for the values that name the coupling", "program": "dft", "known_error": "In our tests on 80 compounds of Cu or Ag, HSE06 missed the measured gap by 0.35 eV on average, and was usually too narrow."}, "notes": ["The change that spin–orbit coupling makes to the gap is from HSE06 made self-consistent with it."], "caution": "The crystal's structure or ground state is in some doubt; see the notes after the results.", "values": {"band_gap_eV": 0.33, "gap_type": "indirect", "valence_top_at": "A", "conduction_bottom_at": "Γ", "least_direct_gap_eV": 1.03, "least_direct_gap_at": "Γ", "band_gap_with_spin_orbit_eV": 0.28, "least_direct_gap_with_spin_orbit_eV": 0.99}, "structure": {"cell": {"a": 4.564, "c": 4.563}, "sites": [["Ba", "1a", 0, 0, 0], ["Ag", "1d", "1/3", "2/3", 0.5], ["As", "1f", "2/3", "1/3", 0.5]], "relaxed_in": "r²SCAN+rVV10", "starting_structure": "a calculated one from the Alexandria database"}, "ground_state": {"method": "r²SCAN+rVV10", "program": "dft", "energy_above_hull_meV_per_atom": 26, "band_gap_eV": 0.0, "magnetic_order": "none"}, "notes_on_the_results": {"notes": ["The remaining notes are on the crystal's structure and ground state.", "The crystal lies 26 meV per atom above another structure of this formula, a measured one (COD 7209304) in space group P6_3/mmc.", "The ground state's bands, in r²SCAN+rVV10, touch or overlap only slightly, and that functional can close a real gap."]}, "run_times": {"this_property": ["HSE06 single point with band energies (3 atoms, 6×6×6 k-mesh, bands at 1 k-point): 12 s on 16 vCPUs (AMD EPYC).", "r²SCAN+SOC single point with band energies (3 atoms, 8×8×8 k-mesh, with a search for the band edges over many further k-points): 15 s on 4 vCPUs (Intel Xeon).", "HSE06+SOC single point (3 atoms, 6×6×6 k-mesh): 26 s on 16 vCPUs (AMD EPYC).", "HSE06+SOC single point with band energies (3 atoms, 6×6×6 k-mesh, bands at 3 k-points): 99 s on 16 vCPUs (AMD EPYC).", "r²SCAN single point, 3 runs (3 atoms): from 4 s (5×5×5 k-mesh) to 30 s (15×15×15 k-mesh) on 4 vCPUs (Intel Xeon), summing to 41 s.", "r²SCAN single point with band energies, 3 runs (3 atoms, 9×9×9 k-mesh): from 13 s (bands at 6 k-points) to 31 s (bands at 633 k-points) on 4 vCPUs (Intel Xeon), summing to 59 s.", "Together these used 44 vCPU-minutes."]}}